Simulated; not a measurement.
{"formula": "C13H9Fe2NO6S", "space_group": "P-1", "property": "band gap", "method": {"name": "HSE06, without phonons or spin–orbit coupling, but for the values that name the coupling", "program": "dft", "known_error": ""}, "notes": ["If this gap lies between the filled and the empty d levels of Fe, HSE06 may overstate it, since in pyrite it sets such levels over 1 eV farther apart than GW does (Zhang and Jiang, 2021, Front. Chem. 9, 747972).", "HSE06's band edges were sought on its k-mesh, at points where the ground state's bands lie at or near their edges, and where its own levels pointed to a narrower gap. So a place that symmetry doesn't fix is usually taken from those bands, and is only rough.", "Coordinates of k are in the reciprocal axes of the conventional cell."], "structure": {"cell": {"a": 7.774, "b": 8.133, "c": 12.375, "alpha": 97.61, "beta": 94.07, "gamma": 108.63}, "sites": [["N", "2i", 0.0637, 0.2098, 0.3], ["H", "2i", 0.0367, 0.3907, 0.425], ["H", "2i", 0.0346, 0.0637, 0.9167], ["H", "2i", 0.1417, 0.8898, 0.155], ["H", "2i", 0.1561, 0.2261, 0.7441], ["H", "2i", 0.1902, 0.8266, 0.4897], ["H", "2i", 0.2892, 0.1446, 0.5744], ["H", "2i", 0.3029, 0.6751, 0.0507], ["H", "2i", 0.4089, 0.7985, 0.1799], ["H", "2i", 0.4534, 0.2391, 0.9248], ["Fe", "2i", 0.2384, 0.3998, 0.2293], ["Fe", "2i", 0.5056, 0.2826, 0.2193], ["C", "2i", 0.0089, 0.0392, 0.2532], ["C", "2i", 0.0093, 0.7474, 0.6094], ["C", "2i", 0.08, 0.9919, 0.1489], ["C", "2i", 0.0722, 0.4831, 0.1818], ["C", "2i", 0.117, 0.0911, 0.703], ["C", "2i", 0.1358, 0.8693, 0.5622], ["C", "2i", 0.1907, 0.0456, 0.6096], ["C", "2i", 0.3361, 0.5514, 0.3491], ["C", "2i", 0.3389, 0.5664, 0.6741], ["C", "2i", 0.3545, 0.817, 0.8532], ["C", "2i", 0.4172, 0.5384, 0.1527], ["C", "2i", 0.433, 0.1291, 0.3066], ["C", "2i", 0.4219, 0.7043, 0.1118], ["O", "2i", 0.0296, 0.4524, 0.8505], ["O", "2i", 0.2332, 0.4651, 0.6077], ["O", "2i", 0.2612, 0.8803, 0.8981], ["O", "2i", 0.3832, 0.0274, 0.3639], ["O", "2i", 0.4041, 0.6551, 0.4264], ["O", "2i", 0.453, 0.5176, 0.8661], ["S", "2i", 0.2414, 0.1793, 0.1052]], "relaxed_in": "r²SCAN+rVV10", "starting_structure": "a measured one from the Crystallography Open Database"}, "values": {"band_gap_eV": 3.34, "gap_type": "indirect, but nearly direct", "valence_top_at": "near k = (0.33, −0.5, 0.33)", "conduction_bottom_at": "zone-boundary point k = (0, 0.5, 0)", "least_direct_gap_eV": 3.36, "least_direct_gap_at": "zone-boundary point k = (0, 0.5, 0)", "band_gap_with_spin_orbit_eV": 3.34}, "ground_state": {"method": "r²SCAN+rVV10", "program": "dft", "energy_above_hull_meV_per_atom": 296, "band_gap_eV": 2.46, "magnetic_order": "none"}, "notes_on_the_results": {"notes": ["Spin–orbit coupling doesn't change the gap in r²SCAN on this structure, and so is taken not to change HSE06's.", "The remaining notes are on the crystal's structure and ground state.", "Its volume ends 8% smaller than in the measured structure from which it began. The calculation leaves out thermal and zero-point expansion."]}, "run_times": {"this_property": ["HSE06 single point with band energies (64 atoms, 12 k-points, bands at 8 k-points): 2.3 min on 32 vCPUs (Intel Xeon).", "r²SCAN single point, 2 runs (64 atoms): 17 s (18 k-points) and 74 s (64 k-points) on 16 vCPUs (Intel Xeon).", "r²SCAN single point with band energies, 3 runs (64 atoms, 18 k-points): from 38 s (bands at 39 k-points) to 2.0 min (bands at 64 k-points) on 16 vCPUs (Intel Xeon), summing to 3.3 min.", "r²SCAN+SOC single point with band energies (64 atoms, 18 k-points, with a search for the band edges over many further k-points): 77 s on 16 vCPUs (Intel Xeon).", "Together these used 2.9 vCPU-hours.", "Of these, the runs added for a study of the band edges with spin–orbit coupling (methods run: r²SCAN, r²SCAN+SOC) used 98 vCPU-minutes.", "A calculation may also rest on runs that weren't added for it."]}}